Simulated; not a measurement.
{"formula": "Fe3GaAs", "space_group": "P-6m2", "property": "Bader charges", "method": {"name": "r²SCAN, with Bader's analysis of the density", "program": "our DFT code", "known_error": "In our tests on over 100 crystals, our DFT code's and VASP's mean charges of an element differed by 0.01 e in the median, and by about 0.3 e at most, in perchlorates, where our DFT code's match a calculation with all the electrons."}, "notes": ["Sites are numbered by element in the order of the structure's list, and are given only where an element's atoms differ by 0.05 e or more.", "A Bader charge is not an oxidation state: in a salt it's usually smaller, and in an alloy it also counts how the atoms share the space.", "Our own script averages the atoms' charges, and gives any maximum of the density on a bond between two like atoms of a non-metal or metalloid to those atoms.", "Electrons between the atoms, as in an electride, count as an atom's unless the density has a maximum there.", "The remaining notes are on the crystal's structure and ground state.", "r²SCAN puts the magnetic metals Cr, Fe and Co too low in energy beside many of their compounds, so one that has been made can seem unstable, most of all where that element is among its competing phases.", "r²SCAN can give a metal moments that are too large, or that the real one lacks, and can choose the wrong order."], "structure": {"cell": {"a": 4.057, "c": 4.902}, "sites": [["Fe", "1a", 0, 0, 0], ["Fe", "2h", "1/3", "2/3", 0.249], ["Ga", "1e", "2/3", "1/3", 0], ["As", "1b", 0, 0, 0.5]], "relaxed_in": "r²SCAN", "starting_structure": "a calculated one from the Alexandria database"}, "values": {"mean_charges_e": {"Fe": 0.22, "Ga": 0.03, "As": -0.7}, "charges_of_unlike_sites_e": {"Fe1": -0.02, "Fe2": 0.34}, "mean_basin_volumes_Å3": {"Fe": 11.7, "Ga": 14.3, "As": 20.6}}, "ground_state": {"method": "r²SCAN", "program": "our DFT code", "energy_above_hull_meV_per_atom": 119, "magnetic_order": "ferromagnetic"}, "run_times": {"this_property": ["Our DFT code, r²SCAN single point with Bader charges (5 atoms, 1,440 k-points, spin-polarised): 67 s on 4 vCPUs (AMD EPYC)."]}}